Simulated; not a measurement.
{"what": "the C 1s and Si 2p XPS lines at a defect", "defect": "a dangling bond on C, backed by three Si", "place": "0.9 Å into the 4H-SiC from interface 2, the C face, (000-1), of 4H-SiC under SiO₂", "stack": "SiO₂ on the polar faces of 4H-SiC (model 4)", "series": ["XPS lines: the dangling bonds of one stack, in a stack of SiO₂ on the polar faces of 4H-SiC (model 4)"], "model": "The clean cell has 280 atoms and is 11.1 × 11.1 Å in the plane. It repeats 15 Å of 4H-SiC and 11 Å of amorphous SiO₂, with no vacuum. In the plane the 4H-SiC has r²SCAN's lattice constant (a = 3.078 Å). The film is one small, fully bonded network of about 2.3 g/cm³, which stands in for the glass. Interface 1 has 11 Si–O bonds to the film, with one C adatom on a hollow between three Si (the H3 site) and one C atom on a Si site of the top plane. Interface 2 has six C–Si and three C–O bonds to the film. The cell is one of 48 networks that were annealed by switching bonds under a model of springs, with eight H atoms on chosen sorts of site. The learned potential PET-MAD relaxed the lowest, and r²SCAN chose among eight for a low energy, a clean gap, a small field in the channel and a usual density. The cell was aged until 47 anneals and pushes with PET-MAD proposed nothing that r²SCAN put 0.01 eV lower. r²SCAN then relaxed its atoms and its period. A real interface has many local structures, and this is only one.", "method": "XPS binding energies by ΔSCF in VASP 6.6.1, with plane waves to 420 eV and PAW potentials, in the screened hybrid HSE06, the meta-GGA r²SCAN and the GGA PBEsol, each self-consistent. A binding energy is the total energy with one core electron taken from one atom, less the ground state's, with the atoms held. The valence electrons relax about the hole. The hole is spherical and has no spin, and the other core electrons are frozen, so there are no multiplets, spin–orbit splittings, satellites or widths. The structures were relaxed beforehand in our DFT code's HSE06. The runs have the one k-point (¼, ¼, ¼). The electron leaves the cell, and the hole's periodic images are removed by this study's own solution of Komsa and Pasquarello's model, with the layers' calculated optical permittivities. That leaves a lone hole at its nearest interface, with the thick layer on each side going on for ever, and with any layer of under 8.5 Å between them as it is. No layer has free carriers. The defect has the lowest form that a search found near its site, from starts that were built by rule or proposed by learned potentials. It's named as it was built, and its bonds show what it became. Only a few of the added and near atoms have a hole. Most near ones were picked for a bond to an added atom or for the largest change of their potential in our DFT code, so they aren't typical. Each charge has the spin that a search for lower electronic states found in our DFT code, and keeps it with the hole. Of the charges that stayed at the defect, those given are up to three that HSE06 has lowest as the Fermi level crosses the gap of 4H-SiC, with the one at its top, and the neutral one of a bare O vacancy. None under −4 was tried, and those over +4 only for some impurities and added protons. The defect's own images are removed by that model too, with static permittivities, and its cell is lined up with the clean stack at the far atoms. The PAW files are C, H, O and Si_GW. VASP's warning from BRMIX comes once, as a charged cell's run starts from neutral atoms' densities, and is harmless there. Where mixing didn't settle, a run went on by direct minimisation, and any error from FEXCP is that first try's.", "known_errors": "Against measurements, this study's HSE06 values (r²SCAN's at metals) were off on average by 0.32 eV (28.4%) in 55 shifts of atoms at interfaces or defects (with the right sign in 50 of the 51 of 0.3 eV or more), 0.33 eV (12.1%) in 16 shifts between layers (with the right sign in 16 of the 16 of 0.3 eV or more) and 0.42 eV (42% of a typical shift of 1 eV) in 38 lines counted from another element's or from a metal's Fermi level. Our marks are 25% with nine right signs in ten for each of the first two groups, and 0.5 eV for the third. By those, the first misses. Without GeO₂'s values, whose miss led us to change Ge's PAW file, the first group was 0.29 eV (26.6%) off, and the first misses. 49 more measured values have no calculated one. A measured peak's assignment to a bonding is itself often inferred, and some were measured on another shell, as Ga's and Ge's 3d. Of the shifts in the first two groups, Si's 36 were 0.20 eV (10.8%) off. As a test of the frozen core, HSE06's shifts between gas molecules were set against all-electron ΔSCF in PySCF: C 1s was, on average over 6 shifts, 0.09 eV (2%) off, mostly too large; Si 2p was, on average over 5 shifts, 0.26 eV (12%) too large. In r²SCAN, a cell of twice the area moved six shifts in three clean stacks by up to 0.04 eV (4% of a shift of 1 eV), and a 4 × 4 mesh of k-points by up to 0.01. A shift between two layers includes this model's interface dipole. Its error can only be judged from the band offsets, which have the functional's own error too. In our DFT code's HSE06 its barrier for holes from 4H-SiC into amorphous SiO₂, at its (0001) face, is 0.30 eV (11%) under the median of 4 laboratories' measurements, which span 1.1 eV. Over this study's defects the size checks average 0.02, 0.03 and 0.07 eV at charges 0, ±1 and ±2 (about 9, 3 and 6% of the initial-state changes), though far-reaching forms have none. At ±3 and ±4, where few have one, the correction for the defect's images averages 0.4 eV (25%). No higher charge has one, so those are the least sure. ", "notes": ["An unpaired electron splits the lines of the atoms that it lies on, and the values are of the mean.", "No value is given where it wasn't run, as r²SCAN's hole had drawn electrons into an empty level. That is so in HSE06 for C9 in charge 0.", "No value is given where the hole pulls an empty level under the filled ones, and draws electrons into it, which sudden photoemission need not do. That is so in r²SCAN and PBEsol for C9 in charge 0, and in PBEsol for Si16 in charge 0."], "conventions": "A shift is positive where the binding energy is higher, and counts from a layer's mean line in the clean stack: C 1s and Si 2p from that of the 4H-SiC. A mean line is that of the layer's regular inner atoms, with their mean initial state and the mean screening of up to three of them. A shift's initial-state part is that of the core's Kohn–Sham level in the ground state, and its final-state part is the rest, which comes from how the hole is screened. Each binding energy is calculated as a difference from the same line in a gas, and put on an absolute scale by the measured C 1s at 290.91 eV in CH₄ (as given in Huang, J. Chem. Theory Comput., 20, 7990, 2024) and Si 2p at 107.3 eV in SiH₄ (as given in Ozaki, arXiv:1607.05544, 2016). A shift uses no measured value. The valence edge of 4H-SiC is its bulk's, at the layer's middle in the clean stack, in each functional's own bands, and a crystal's includes spin–orbit coupling. Its distance from this cell's last filled level is our DFT code's, with r²SCAN's for PBEsol. A measurement from the Fermi level is higher by that level's height over the edge. An IAO charge is an atom's charge in our DFT code's intrinsic atomic orbitals, in HSE06, without the hole. Atoms keep their numbers in the clean stack. A depth counts from the plane that divides two layers, which an interface's own atoms can lie on either side of. Interface 1 is the Si face, (0001), of 4H-SiC under SiO₂. Interface 2 is the C face, (000-1), of 4H-SiC under SiO₂. Added atoms follow the last. A change is an atom's binding energy with the defect, less its own in the clean stack. Places in Å count from the defect's centre, with z across the layers. A size check is what a cell of twice the area, relaxed again, would add to a line's initial-state part, going by the potential at that atom in our DFT code's HSE06. The values don't include it.", "mean_lines_of_the_clean_stack": [{"line": "Si 2p", "layer": "4H-SiC", "inner_atoms": 60, "of_which_a_hole_counts_in_the_mean": 1, "shift_eV": "the zero", "Si 2p binding energy from the valence edge of 4H-SiC, eV": {"HSE06": 99.23, "r²SCAN": 99.58, "PBEsol": 99.79}, "standard_deviation_of_their_initial_state_shifts_in_PBEsol_eV": 0.1, "slope_of_the_layer's_initial_state_shifts_along_z_in_PBEsol_eV_per_nm": -0.07, "part of the line that is screening by the other layers, in the continuum model, eV": 0.04}, {"line": "C 1s", "layer": "4H-SiC", "inner_atoms": 60, "of_which_a_hole_counts_in_the_mean": 1, "shift_eV": "the zero", "C 1s binding energy from the valence edge of 4H-SiC, eV": {"HSE06": 281.5, "r²SCAN": 281.8, "PBEsol": 282.25}, "standard_deviation_of_their_initial_state_shifts_in_PBEsol_eV": 0.08, "slope_of_the_layer's_initial_state_shifts_along_z_in_PBEsol_eV_per_nm": -0.07, "part of the line that is screening by the other layers, in the continuum model, eV": 0.04}, {"line": "Si 2p", "layer": "amorphous SiO₂", "inner_atoms": 14, "of_which_a_hole_counts_in_the_mean": 3, "shift_eV": {"HSE06": 2.81, "r²SCAN": 2.87, "PBEsol": 2.66}, "Si 2p binding energy from the valence edge of 4H-SiC, eV": {"HSE06": 102.04, "r²SCAN": 102.45, "PBEsol": 102.45}, "standard_deviation_of_their_initial_state_shifts_in_PBEsol_eV": 0.2, "slope_of_the_layer's_initial_state_shifts_along_z_in_PBEsol_eV_per_nm": 0.05, "part of the line that is screening by the other layers, in the continuum model, eV": -0.17}], "the_same_atoms_in_the_clean_stack": [{"atom": "C9", "place": "0.7 Å into the 4H-SiC from interface 2", "bonds_angstrom": {"H184": 1.099, "Si30": 1.876, "Si16": 1.885, "Si25": 1.885}, "iao_charge": -0.99, "C 1s shift, eV": {"HSE06": 0.52, "r²SCAN": 0.56, "PBEsol": 0.47}, "parts_of_PBEsol's_shift_eV": {"initial_state": 0.1, "final_state": 0.37}}, {"atom": "Si16", "place": "1.4 Å into the 4H-SiC from interface 2", "bonds_angstrom": {"C2": 1.88, "C1": 1.884, "C9": 1.885, "C31": 1.886}, "iao_charge": 1.07, "Si 2p shift, eV": {"HSE06": 0.22, "r²SCAN": 0.21, "PBEsol": 0.21}, "parts_of_PBEsol's_shift_eV": {"initial_state": 0.08, "final_state": 0.13}}], "with_the_defect": [{"charge": "0", "net_spin_moment_mu_B": 1, "hirshfeld_spins_in_dft's_HSE06": {"C9": 0.6}, "Fermi levels at which our DFT code's HSE06 has it lowest of the charges that stayed at the defect, in eV over the valence edge of 4H-SiC where that layer comes nearest, in a gap of 3.13 eV": [0.0, 1.53], "place": "0.9 Å into the 4H-SiC from interface 2", "atoms_with_a_hole": [{"atom": "C9", "which": "0.0 Å from the defect's centre", "place": "0.9 Å into the 4H-SiC from interface 2", "bonds_angstrom": {"Si30": 1.85, "Si16": 1.855, "Si25": 1.857}, "bond_angles_degrees": [114, 115, 117], "iao_charge": -0.83, "size_check_eV": 0.0}, {"atom": "Si16", "which": "1.9 Å from the defect's centre", "place": "1.4 Å into the 4H-SiC from interface 2", "bonds_angstrom": {"C9": 1.855, "C2": 1.875, "C1": 1.88, "C31": 1.891}, "iao_charge": 1.07, "Si 2p shift, eV": {"HSE06": 0.17, "r²SCAN": 0.13}, "change_eV": {"HSE06": -0.05, "r²SCAN": -0.08}, "size_check_eV": 0.0}], "near_atoms_angstrom": {"C9": [0.0, 0.0, 0.0], "Si30": [-0.4, -1.77, 0.36], "Si16": [1.73, 0.49, 0.47], "Si25": [-1.3, 1.26, 0.41], "C45": [-0.4, -1.76, 2.3], "C40": [-1.27, 1.23, 2.33], "Si54": [0.01, -0.02, 2.94], "C31": [1.73, 0.48, 2.36], "C2": [2.12, 2.21, -0.17], "C1": [3.0, -0.73, -0.17], "C14": [-2.14, -2.25, -0.22], "C10": [-0.86, 3.0, -0.24], "C7": [-3.03, 0.79, -0.2], "C15": [0.9, -3.0, -0.33], "O266": [-2.08, -2.31, -1.66], "Si19": [-3.42, -0.97, 0.37], "Si28": [0.85, 3.45, 0.46]}, "PBEsol's initial-state changes of the near atoms' lines, with no hole, eV": {"C9 1s": 0.4, "Si30 2p": -0.03, "Si16 2p": -0.07, "Si25 2p": -0.04, "C45 1s": 0.06, "C40 1s": 0.05, "Si54 2p": 0.02, "C31 1s": 0.02, "C2 1s": 0.0, "C1 1s": 0.0, "C14 1s": 0.0, "C10 1s": 0.0, "C7 1s": 0.0, "C15 1s": 0.0, "O266 1s": -0.03, "Si19 2p": 0.01, "Si28 2p": 0.0}}, {"charge": "−1", "net_spin_moment_mu_B": 0, "Fermi levels at which our DFT code's HSE06 has it lowest of the charges that stayed at the defect, in eV over the valence edge of 4H-SiC where that layer comes nearest, in a gap of 3.13 eV": [1.54, 3.13], "place": "0.8 Å into the 4H-SiC from interface 2", "atoms_with_a_hole": [{"atom": "C9", "which": "0.0 Å from the defect's centre", "place": "0.8 Å into the 4H-SiC from interface 2", "bonds_angstrom": {"Si16": 1.8, "Si30": 1.801, "Si25": 1.805}, "bond_angles_degrees": [111, 112, 114], "iao_charge": -1.2, "C 1s shift, eV": {"HSE06": -1.88, "r²SCAN": -1.84, "PBEsol": -1.72}, "parts_of_PBEsol's_shift_eV": {"initial_state": -1.63, "final_state": -0.09}, "change_eV": {"HSE06": -2.4, "r²SCAN": -2.39, "PBEsol": -2.19}, "parts_of_PBEsol's_change_eV": {"initial_state": -1.73, "final_state": -0.46}, "size_check_eV": -0.01}, {"atom": "Si16", "which": "1.8 Å from the defect's centre", "place": "1.3 Å into the 4H-SiC from interface 2", "bonds_angstrom": {"C9": 1.8, "C2": 1.896, "C1": 1.904, "C31": 1.92}, "iao_charge": 1.06, "Si 2p shift, eV": {"HSE06": -0.76, "r²SCAN": -0.76, "PBEsol": -0.7}, "parts_of_PBEsol's_shift_eV": {"initial_state": -0.79, "final_state": 0.09}, "change_eV": {"HSE06": -0.98, "r²SCAN": -0.97, "PBEsol": -0.91}, "parts_of_PBEsol's_change_eV": {"initial_state": -0.87, "final_state": -0.04}, "size_check_eV": -0.02}], "near_atoms_angstrom": {"C9": [0.0, 0.0, 0.0], "Si16": [1.64, 0.46, 0.58], "Si30": [-0.39, -1.7, 0.47], "Si25": [-1.25, 1.2, 0.52], "C2": [2.11, 2.2, -0.02], "C45": [-0.41, -1.78, 2.44], "C40": [-1.29, 1.23, 2.47], "Si54": [0.0, -0.03, 3.05], "C31": [1.73, 0.47, 2.5], "C1": [2.99, -0.74, -0.02], "C14": [-2.14, -2.26, -0.07], "C10": [-0.87, 2.99, -0.1], "C7": [-3.03, 0.79, -0.05], "C15": [0.89, -3.01, -0.19], "Si216": [2.0, 2.15, -1.86], "O266": [-2.11, -2.34, -1.52], "Si28": [0.84, 3.43, 0.6]}, "PBEsol's initial-state changes of the near atoms' lines, with no hole, eV": {"C9 1s": -1.73, "Si16 2p": -0.87, "Si30 2p": -0.82, "Si25 2p": -0.82, "C2 1s": -0.54, "C45 1s": -0.6, "C40 1s": -0.6, "Si54 2p": -0.48, "C31 1s": -0.62, "C1 1s": -0.52, "C14 1s": -0.5, "C10 1s": -0.51, "C7 1s": -0.5, "C15 1s": -0.52, "Si216 2p": -0.48, "O266 1s": -0.47, "Si28 2p": -0.43}}], "agreement_of_the_functionals_on_the_changes": {"margin": 0.1, "all methods": {"on_each_atom's_sign": {"agree": 2, "disagree": 0, "too_close_to_tell": 1}, "on_each_pair's_order": {"agree": 3, "disagree": 0}}, "r²SCAN against HSE06": {"on_each_atom's_sign": {"agree": 2, "disagree": 0, "too_close_to_tell": 1}, "on_each_pair's_order": {"agree": 3, "disagree": 0}, "mean_difference": -0.00333, "mean_absolute_difference_as_percent_of_the_mean_size": 1.5, "mean_absolute_difference_in_changes_between_atoms_as_percent_of_their_mean_size": 1.7}, "PBEsol against HSE06": {"on_each_atom's_sign": {"agree": 2, "disagree": 0}, "on_each_pair's_order": {"agree": 1, "disagree": 0}, "mean_difference": 0.14, "mean_absolute_difference_as_percent_of_the_mean_size": 8.3, "mean_absolute_difference_in_changes_between_atoms_as_percent_of_their_mean_size": 9.9}}, "median minutes for one hole on 32 CPUs, with each functional starting from the last one's orbitals": {"PBEsol": 3.0, "r²SCAN": 3.8, "HSE06": 18.5}, "run_times": ["single points of the ground state in VASP, in PBEsol, then r²SCAN, then HSE06, 3 runs (279 to 280 atoms): 1,542 to 3,733 s each on 32 vCPUs (AMD EPYC).", "single points with a core hole in VASP, in PBEsol, then r²SCAN, then HSE06, 10 runs (279 to 280 atoms): 983 to 2,666 s each on 32 vCPUs (AMD EPYC, Intel Xeon).", "single points with a core hole in VASP, in PBEsol, then r²SCAN (279 atoms): 1,019 s on 32 vCPUs (AMD EPYC)."]}